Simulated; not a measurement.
{"formula": "Co3NiP4", "space_group": "Pm", "property": "plasma frequency and Fermi velocity", "method": {"name": "r²SCAN", "program": "The DFT code and BoltzTraP2 26.3.1", "known_error": "In our tests on 28 metals, its plasma frequencies missed the measured ones by 13% in the median and were mostly too high, most of all in the magnets Fe and FeSn, at 1.7 and 2.6 times the measured."}, "notes": ["BoltzTraP2 interpolated the bands from 2277 irreducible k-points. The sums over the Fermi surface are at 300 K, without spin–orbit coupling. The plasma frequency is Drude's, unscreened. All electrons are taken to have one mean free path λ, which isn't calculated. Correlations that make electrons heavier are left out.", "These are the figures of the magnetic order that is given, and can change much with that order.", "The remaining notes are on the crystal's structure and ground state.", "r²SCAN puts the magnetic metals Cr, Fe and Co too low in energy beside many of their compounds, so one that has been made can seem unstable, most of all where that element is among its competing phases."], "caution": "The crystal's structure or ground state is in some doubt; see the notes after the results.", "structure": {"cell": {"a": 5.041, "b": 3.272, "c": 5.57, "beta": 90.23}, "sites": [["Co", "1a", 0, 0, 0], ["Co", "1a", 0.4968, 0, 0.9018], ["Co", "1b", 0.0022, 0.5, 0.4002], ["Ni", "1b", 0.4977, 0.5, 0.4999], ["P", "1a", 0.1868, 0, 0.6211], ["P", "1a", 0.6982, 0, 0.278], ["P", "1b", 0.3037, 0.5, 0.1162], ["P", "1b", 0.8074, 0.5, 0.7832]], "relaxed_in": "r²SCAN", "starting_structure": "a guess, made by putting other elements into another crystal's structure, and relaxing or resizing it with learned potentials"}, "values": {"plasma_frequency_eV": 2.95, "rms_fermi_velocity_1e5_m_per_s": 2.92, "resistivity_times_mean_free_path_1e-16_ohm_m2": 17.9, "lowest_plasma_frequency_eV": 2.58, "highest_plasma_frequency_eV": 3.17, "resistivity_times_mean_free_path_along_best_axis_1e-16_ohm_m2": 16.2, "resistivity_times_mean_free_path_along_worst_axis_1e-16_ohm_m2": 22.2}, "ground_state": {"method": "r²SCAN", "program": "dft", "energy_above_hull_meV_per_atom": 51, "magnetic_order": "antiferromagnetic", "kind_of_order_is_decided_in_this_method": false}, "notes_on_the_results": {"notes": ["The plasma frequency is 3.17 eV along b, 3.07 along a and 2.58 along c, with a root mean square of 2.95. On their own k-mesh, these sums have 0.45 states per eV and atom at the Fermi level.", "The resistivity times λ is 16.2 × 10⁻¹⁶ Ω m² at 4° from a, 16.5 along b and 22.2 at 4° from the normal to the ab plane, with a harmonic mean of 17.9.", "The remaining notes are on the crystal's structure and ground state.", "The magnetic order is undecided, since the lowest states are too close to rank with confidence. DFT often gives a metal weak moments that the real one lacks, so this one's may not be real."]}, "run_times": {"this_property": ["r²SCAN single point with band energies, 12 runs (16 atoms, 504 k-points, spin-polarised): from 73 s (bands at 113 k-points) to 2.0 min (bands at 412 k-points) on 16 vCPUs (AMD EPYC), summing to 20 min.", "BoltzTraP2, band interpolation and Boltzmann transport, 4 runs (16 atoms, 14 bands): from 7 s (113 irreducible k-points) to 37 s (2,277 irreducible k-points) on 4 vCPUs (AMD EPYC), summing to 59 s.", "Together these used 5.3 vCPU-hours."]}}